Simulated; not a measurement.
{"formula": "MgIrO4", "space_group": "Pnc2", "property": "phonon spectrum", "method": {"name": "harmonic phonons by finite displacements in r²SCAN", "program": "The DFT code for the forces and phonopy 4.13 for the dynamical matrices, with our own scripts for the force constants, their interpolation and the sums", "known_error": "In our tests on crystals that r²SCAN makes magnetic metals, the highest optical frequency at Γ, without any longitudinal shift, was typically 4% from the measured one and at worst 19% (12 crystals), but it gave a stable ferromagnet (hcp Co) a large imaginary mode in two programs. Those tests had phonopy's usual interpolation, and not this one, which hasn't been tested against measurement. It's least sure for the softest sound waves, which it can make too stiff or too soft, and so for the displacements, above all in layers, chains or molecules."}, "notes": ["The force constants are from frozen waves at 8 distinct wavevectors, on a superlattice that is at least 8 Å across.", "Its magnetic state has less symmetry than its space group, as has any distortion that comes with it, which can split modes, and where it makes two kinds of one named point, the softer is listed.", "The electrons are smeared by 0.15 eV, which weakens any anomaly that comes from the Fermi surface.", "On a superlattice under 10 Å across the displacements may be off by 5% or more, since it has few of the long waves on which they rest.", "The sums over the modes are given whether or not the crystal survives to each temperature, and leave out anharmonicity, thermal expansion, the electrons' part and the spins' part.", "The k-points can move a metal's low modes far: in our tests a denser mesh raised one by half in one metal, and made a large imaginary one real in another.", "The spectrum is that of this magnetic state, and weak moments that the real metal lacks could hide an instability.", "An instability that the Fermi surface causes between the calculated wavevectors could be missed, as could a weak one to a uniform strain.", "The Debye temperature is that of a Debye spectrum with the same mean frequency, and can lie far from the usual one, which rests on the sound waves.", "Wavevectors q are in the reciprocal axes of the conventional cell.", "The values leave out spin–orbit coupling.", "The remaining notes are on the crystal's structure and ground state.", "Without a U, r²SCAN can turn an insulating oxide or halide with moments into a metal.", "The magnetic orders were compared without spin–orbit coupling, which is strong on Ir, and can change which is lowest.", "r²SCAN can give a metal moments that are too large, or that the real one lacks, and can choose the wrong order."], "caution": "Some of these results are doubtful; see the notes after them.", "structure": {"cell": {"a": 5.171, "b": 4.481, "c": 5.521}, "sites": [["Mg", "2a", 0, 0, 0], ["Ir", "2b", 0.5, 0, 0.2959], ["O", "4c", 0.1894, 0.2141, 0.2828], ["O", "4c", 0.3434, 0.745, 0.542]], "relaxed_in": "r²SCAN", "starting_structure": "a calculated one from the Alexandria database"}, "values": {"has_imaginary_modes": false, "highest_frequency_cm-1": 753, "optical_frequencies_at_gamma_cm-1": [173, 174, 202, 203, 230, 243, 261, 295, 299, 309, 318, 331, 341, 353, 360, 365, 403, 407, 431, 437, 473, 508, 512, 542, 544, 614, 624, 663, 674, 688, 696, 741, 743], "frequencies_at_zone_boundary_cm-1": {"q = (1/2, 0, 0)": [72, 79, 131, 154, 185, 193, 208, 208, 217, 249, 284, 291, 317, 339, 342, 347, 350, 369, 379, 389, 397, 399, 468, 490, 499, 514, 536, 539, 609, 636, 654, 682, 705, 705, 736, 753], "q = (0, 1/2, 1/2)": [94, 94, 129, 129, 202, 202, 215, 215, 273, 273, 291, 291, 295, 295, 324, 324, 357, 357, 398, 398, 427, 427, 446, 446, 507, 507, 534, 534, 619, 619, 671, 671, 721, 721, 729, 729], "q = (0, 0, 1/2)": [101, 101, 127, 127, 175, 175, 249, 249, 272, 272, 290, 290, 309, 309, 314, 314, 338, 338, 384, 384, 448, 448, 457, 457, 504, 504, 524, 524, 636, 636, 663, 663, 695, 695, 737, 737], "q = (1/2, 1/2, 1/2)": [112, 112, 137, 137, 185, 185, 197, 197, 261, 261, 284, 284, 305, 305, 346, 346, 351, 351, 396, 396, 415, 415, 476, 476, 492, 492, 536, 536, 624, 624, 672, 672, 696, 696, 734, 734], "q = (1/2, 1/2, 0)": [117, 117, 137, 139, 155, 156, 232, 233, 266, 272, 272, 281, 294, 300, 331, 334, 346, 347, 385, 389, 439, 440, 459, 468, 485, 501, 533, 540, 630, 661, 669, 675, 692, 694, 728, 740], "q = (0, 1/2, 0)": [117, 119, 148, 149, 165, 166, 240, 242, 252, 256, 282, 288, 299, 305, 331, 332, 342, 343, 380, 387, 430, 431, 463, 472, 478, 502, 525, 536, 628, 663, 671, 676, 708, 719, 731, 736], "q = (1/2, 0, 1/2)": [124, 124, 149, 149, 160, 160, 229, 229, 277, 277, 281, 281, 309, 309, 335, 335, 347, 347, 383, 383, 438, 438, 451, 451, 513, 513, 518, 518, 630, 630, 663, 663, 719, 719, 733, 733]}, "dispersion_cm-1": {"(ζ, 0, 0)": {"ζ = 0": [0, 0, 0, 173, 174, 202, 203, 230, 243, 261, 295, 299, 309, 318, 331, 341, 353, 360, 365, 403, 407, 431, 437, 473, 508, 512, 542, 544, 614, 624, 663, 674, 688, 696, 741, 743], "ζ = 1/4*": [50, 54, 93, 164, 186, 197, 208, 211, 224, 257, 289, 296, 322, 328, 330, 347, 356, 366, 367, 397, 401, 412, 451, 486, 507, 509, 539, 541, 612, 630, 659, 678, 697, 699, 739, 748], "ζ = 1/2": [72, 79, 131, 154, 185, 193, 208, 208, 217, 249, 284, 291, 317, 339, 342, 347, 350, 369, 379, 389, 397, 399, 468, 490, 499, 514, 536, 539, 609, 636, 654, 682, 705, 705, 736, 753]}, "(0, ζ, 0)": {"ζ = 0": [0, 0, 0, 173, 174, 202, 203, 230, 243, 261, 295, 299, 309, 318, 331, 341, 353, 360, 365, 403, 407, 431, 437, 473, 508, 512, 542, 544, 614, 624, 663, 674, 688, 696, 741, 743], "ζ = 1/4*": [66, 81, 94, 163, 182, 192, 219, 234, 239, 265, 292, 306, 310, 311, 324, 325, 351, 357, 365, 398, 417, 429, 451, 471, 495, 519, 524, 541, 619, 649, 666, 671, 695, 708, 736, 742], "ζ = 1/2": [117, 119, 148, 149, 165, 166, 240, 242, 252, 256, 282, 288, 299, 305, 331, 332, 342, 343, 380, 387, 430, 431, 463, 472, 478, 502, 525, 536, 628, 663, 671, 676, 708, 719, 731, 736]}, "(0, 0, ζ)": {"ζ = 0": [0, 0, 0, 173, 174, 202, 203, 230, 243, 261, 295, 299, 309, 318, 331, 341, 353, 360, 365, 403, 407, 431, 437, 473, 508, 512, 542, 544, 614, 624, 663, 674, 688, 696, 741, 743], "ζ = 1/4*": [52, 66, 98, 153, 160, 225, 225, 231, 237, 264, 300, 303, 305, 312, 322, 330, 343, 353, 373, 396, 426, 439, 442, 468, 504, 514, 531, 535, 626, 628, 665, 666, 691, 697, 739, 741], "ζ = 1/2": [101, 101, 127, 127, 175, 175, 249, 249, 272, 272, 290, 290, 309, 309, 314, 314, 338, 338, 384, 384, 448, 448, 457, 457, 504, 504, 524, 524, 636, 636, 663, 663, 695, 695, 737, 737]}}, "density_of_states": {"bin_width_cm-1": 40, "percent_of_modes": [0, 1, 4, 6, 5, 6, 7, 10, 11, 6, 5, 6, 6, 5, 0, 4, 7, 6, 6]}, "mean_frequency_cm-1": 401, "mean_frequency_by_element_cm-1": {"Mg": 313, "Ir": 205, "O": 472}, "debye_temperature_of_the_mean_frequency_K": 770, "widest_gap_cm-1": 65, "branch_groups": [{"branches": 28, "range_cm-1": [0, 544], "kinetic_energy_percent": {"O": 58, "Mg": 21, "Ir": 20}}, {"branches": 4, "range_cm-1": [609, 682], "kinetic_energy_percent": {"O": 97}}, {"branches": 4, "range_cm-1": [688, 753], "kinetic_energy_percent": {"O": 94}}], "zero_point_energy_meV_per_atom": 74.6, "vibrational_free_energy_meV_per_atom": {"50 K": 75, "100 K": 74, "200 K": 67, "298 K": 54, "600 K": -20, "1000 K": -174}, "vibrational_entropy_J_per_K_mol_atoms": {"50 K": 0.7, "100 K": 3.0, "200 K": 9.6, "298 K": 16.0, "600 K": 30.5, "1000 K": 42.5}, "isochoric_heat_capacity_J_per_K_mol_atoms": {"50 K": 1.6, "100 K": 5.8, "200 K": 13.6, "298 K": 18.1, "600 K": 22.8, "1000 K": 24.1}, "isochoric_specific_heat_at_298_K_J_per_g_K": 0.387, "mean_on_site_force_constant_N_per_m": {"Mg": 154, "Ir": 712, "O": 239}, "rms_displacement_along_one_axis_at_298_K_Å": {"Mg": 0.072, "Ir": 0.049, "O": 0.071}, "rms_displacement_along_one_axis_at_0_K_Å": {"Mg": 0.05, "Ir": 0.024, "O": 0.052}, "rms_displacement_by_axis_at_298_K_Å": {"Mg": {"a": 0.067, "b": 0.077, "c": 0.073}, "Ir": {"a": 0.049, "b": 0.05, "c": 0.047}, "O": {"a": 0.068, "b": 0.075, "c": 0.071}}}, "ground_state": {"method": "r²SCAN", "program": "dft", "energy_above_hull_meV_per_atom": 53, "magnetic_order": "antiferromagnetic"}, "notes_on_the_results": {"notes": ["For the interpolation, each force constant is shared among its pair's periodic images, with weights that fall as the seventh power of their distance, and the shares are then adjusted to meet Born and Huang's conditions of rotational invariance and zero stress. That leaves the modes at the superlattice's own wavevectors as they were calculated.", "The zone's boundary is listed only where a wave doubles the cell. The softest mode there has 84% of its kinetic energy on Ir and 16% on O, and moves the atoms mostly along c. Ir moves furthest.", "It's calculated as a metal, without LO–TO splitting, so if the real crystal has a gap, the top of each band of modes may be too low.", "The forces are those of its calculated antiferromagnetic order at 0 K.", "The dispersion's lines are in the reciprocal axes of the conventional cell, and run from Γ up to the wave that doubles the primitive cell. A point with * is interpolated, which is least sure for the lowest branches, and can make a real mode imaginary, or an imaginary one real. On a superlattice under 10 Å across, a low mode with * can be off by half or more, as one was in our test of HfVGe. The moments make some equivalent directions unlike. Each line is only one of those, and its indices don't say which.", "The remaining notes are on the crystal's structure and ground state.", "A non-collinear magnetic order, of which none was calculated, is likely to be lower.", "In its magnetic order, a distortion shifts atoms by up to 0.01 Å, which is averaged out in the structure that is given."]}, "run_times": {"this_property": ["r²SCAN single point, 163 runs (spin-polarised): from 32 s (24 atoms, 256 k-points) to 2.6 min (48 atoms, 128 k-points) on 16 vCPUs, summing to 3.9 h.", "phonopy, phonon spectrum and thermal properties from given force constants (12 atoms): 2 s on 4 vCPUs (AMD EPYC).", "phonopy, phonon spectrum and thermal properties from given force constants (12 atoms): 3 s on 1 vCPU (Intel Xeon).", "phonopy, phonon density of states from given force constants (12 atoms): 1 s on 1 vCPU (Intel Xeon).", "phonopy, phonon dispersion from given force constants (12 atoms): 1 s on 1 vCPU (Intel Xeon).", "Together these used 62 vCPU-hours."]}}